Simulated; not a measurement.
{"formula": "AgZnGaS3", "space_group": "Cm", "property": "Seebeck coefficient against doping and temperature", "of": {"carriers": "electrons"}, "method": {"name": "Boltzmann equation at a constant relaxation time, on HSE06's bands with spin–orbit coupling, as our own script fitted them to its levels and r²SCAN's", "program": "The DFT code and BoltzTraP2 26.3.1"}, "notes": ["BoltzTraP2 interpolated the bands from 394 k-points that symmetry leaves distinct, and misses further points near the edges by about 1 meV.", "Each mass is that of one parabolic band with as many electrons and the same conductivity or Seebeck coefficient.", "The values without an axis are for grains of all orientations side by side. In so low a symmetry the axes are the conductivity's principal ones, which are found anew at each doping and temperature.", "While one sign of carrier conducts, the coefficient depends on how the relaxation time changes with energy, and not on its length. The second set of values has scattering in proportion to the density of states, which in doped crystals missed measurements by more, nearly always falling short, and sometimes had the wrong sign.", "The highest power factor is sought among the dopings of 10¹⁷ to 10²¹ per cm³ that give the coefficient the carriers' own sign, and leave the Fermi level within 0.5 eV of the gap.", "Doping only moves the Fermi level in the static crystal's bands, which is crude at 10²¹ per cm³. Phonon drag and polarons are left out, and whether the crystal can be so doped or so heated isn't calculated.", "The remaining notes are on the crystal's structure and ground state.", "r²SCAN puts Cu's and Ag's filled d levels too high, so such a compound's gap is typically 0.6 to 1.1 eV too narrow, and can close."], "caution": "Some of these results are doubtful; see the notes after them.", "values": {"net_doping_per_cm3": [1e+18, 1e+19, 1e+20, 1e+21], "seebeck_coefficient_microvolt_per_K": {"300 K": [-290, -119, -32, null], "600 K": [-381, -194, -63, null], "900 K": [-438, -246, -95, null]}, "seebeck_coefficient_with_scattering_by_density_of_states_microvolt_per_K": {"300 K": [-239, -81, -11, null], "600 K": [-327, -144, -25, null], "900 K": [-378, -188, -40, null]}, "seebeck_coefficient_by_axis_microvolt_per_K": {"best conducting": {"300 K": [-291, -120, -34, null], "600 K": [-384, -197, -68, null], "900 K": [-443, -251, -105, null]}, "second": {"300 K": [-290, -119, -31, null], "600 K": [-381, -194, -62, null], "900 K": [-437, -244, -92, null]}, "third": {"300 K": [-289, -118, -29, null], "600 K": [-378, -191, -57, null], "900 K": [-432, -239, -83, null]}}, "conductivity_over_relaxation_time_1e18_per_ohm_m_s": {"300 K": [0.13, 1.3, 10, null], "600 K": [0.12, 1.2, 9.9, null], "900 K": [0.12, 1.1, 9.6, null]}, "conductivity_over_relaxation_time_by_axis_1e18_per_ohm_m_s": {"best conducting": {"300 K": [0.15, 1.5, 12, null], "600 K": [0.15, 1.4, 12, null], "900 K": [0.14, 1.4, 12, null]}, "second": {"300 K": [0.13, 1.2, 9.7, null], "600 K": [0.12, 1.2, 9.5, null], "900 K": [0.11, 1.1, 9.1, null]}, "third": {"300 K": [0.12, 1.1, 8.3, null], "600 K": [0.11, 1.0, 8.0, null], "900 K": [0.1, 0.97, 7.6, null]}}, "fermi_level_above_the_conduction_band_bottom_eV": {"300 K": [-0.02, 0.07, 0.33, null], "600 K": [-0.1, 0.04, 0.32, null], "900 K": [-0.2, -0.01, 0.3, null]}, "conductivity_mass_in_electron_masses": {"300 K": [0.21, 0.22, 0.28, null], "600 K": [0.23, 0.23, 0.28, null], "900 K": [0.24, 0.25, 0.29, null]}, "seebeck_mass_in_electron_masses": {"300 K": [0.2, 0.21, 0.23, null], "600 K": [0.21, 0.21, 0.23, null], "900 K": [0.22, 0.22, 0.24, null]}, "highest_power_factor_over_relaxation_time_1e10_W_per_m_K2_s": {"300 K": 1.8, "600 K": 5.0, "900 K": 9.0}, "doping_at_that_power_factor_per_cm3": {"300 K": 8e+18, "600 K": 2e+19, "900 K": 5e+19}, "seebeck_coefficient_at_that_power_factor_microvolt_per_K": {"300 K": -131, "600 K": -135, "900 K": -136}, "gap_of_these_bands_eV": 1.93}, "structure": {"cell": {"a": 12.933, "b": 3.798, "c": 5.666, "beta": 115.86}, "sites": [["Ag", "2a", 0, 0, 0], ["Zn", "2a", 0.3326, 0, 0.3155], ["Ga", "2a", 0.6638, 0, 0.6643], ["S", "2a", 0.1777, 0, 0.4378], ["S", "2a", 0.4986, 0, 0.6981], ["S", "2a", 0.8182, 0, 0.0662]], "relaxed_in": "r²SCAN", "starting_structure": "a calculated one, made by putting other elements into a structure from the Materials Project or the Crystallography Open Database and relaxing it with the learned potential PET-OMat"}, "ground_state": {"method": "r²SCAN", "program": "dft", "energy_above_hull_meV_per_atom": 22, "magnetic_order": "none"}, "notes_on_the_results": {"notes": ["The bands are r²SCAN's, corrected by a fit to HSE06's own levels at 65 k-points. Near the edges the fit misses a point that is left out of it by about 1 meV, on average.", "The bands have a gap of 1.93 eV, against a gap of 1.26 eV in r²SCAN with spin–orbit coupling.", "Within 0.3 eV of their bottom, the conduction bands have minima at Γ (one valley).", "A null Seebeck coefficient at one doping is where the Fermi level would lie over 0.5 eV beyond the gap, which wasn't calculated."], "on_the_method": {"known_error": "In our only tests with gaps over 1 eV in r²SCAN, on three oxides and TiCoSb, whose gaps reach 2.2 eV, it fell short of all 14 measured coefficients, typically by a third."}}, "run_times": {"this_property": ["r²SCAN+SOC single point with band energies, 3 runs (6 atoms, 64 k-points): from 18 s (bands at 94 k-points) to 26 s (bands at 154 k-points) on 16 vCPUs (AMD EPYC), summing to 69 s.", "r²SCAN+SOC single point with band energies, 3 runs (6 atoms, 64 k-points): from 17 s (bands at 8 k-points) to 29 s (bands at 18 k-points) on 4 vCPUs (AMD EPYC), summing to 70 s.", "Gaussian-process model of a hybrid's correction to the bands, 3 runs: 1 s each on 4 vCPUs (AMD EPYC), summing to 3 s.", "HSE06+SOC single point with band energies, 2 runs (6 atoms, 48 k-points, light settings): 2.1 min (bands at 20 k-points) and 2.5 min (bands at 27 k-points) on 16 vCPUs (AMD EPYC).", "BoltzTraP2, band interpolation and Boltzmann transport (6 atoms, 8 bands, 394 irreducible k-points): 6 s on 4 vCPUs (AMD EPYC).", "BoltzTraP2, band interpolation and search for valleys (6 atoms, 8 bands, 394 irreducible k-points): 4 s on 4 vCPUs (AMD EPYC).", "Together these used 98 vCPU-minutes."]}}